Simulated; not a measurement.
{"formula": "C8H10N8O2", "space_group": "P2_1/c", "property": "orbital make-up of the electronic states", "method": {"name": "r²SCAN+rVV10, with Löwdin's projections of the states", "program": "our DFT code", "known_error": "In our tests on 61 crystals, our DFT code and VASP agreed within 0.05 eV on a centre and 1 point on a share nine times in ten, but another choice of orbitals often changes a share by 10 to 60% of itself, and typically moves a centre by 0.1 eV, or by 0.3 for an early metal's d and 0.7 for a metal's p."}, "notes": ["Our DFT code projects the states on free atoms' orbitals, made orthogonal by Löwdin's method, and our own script averages over energy, so counts and shares are approximate.", "A shell's centre is the mean energy of the middle 80% of its filled states, over all its element's atoms, and its marks are the means around their 10% and 90% points. Its count includes its share of the bonds, so a formally empty shell has one too.", "Energies are from the valence-band top, and states are counted down to −12 eV. A shell may have gaps between its marks, so its centre is a mean and needn't be a level. Weight in a distant band can pull a mark far out, and the centre too.", "The shares of the highest filled and the lowest empty state are means over any states that are degenerate with them. Those within 0.3 eV can differ, since a flatter band nearby can outweigh that state.", "The rest of the states lies in shells that aren't named, such as most elements' outer s, or in no orbital, as between the atoms.", "The remaining notes are on the crystal's structure and ground state.", "In a crystal of molecules, the gap in r²SCAN+rVV10 was typically 35 to 45% narrower than by G₀W₀ in our tests."], "caution": "Some of these results are doubtful; see the notes after them.", "structure": {"cell": {"a": 3.598, "b": 12.285, "c": 11.476, "beta": 91.44}, "sites": [["C", "4e", 0.0597, 0.0947, 0.0639], ["C", "4e", 0.1029, 0.5999, 0.5478], ["C", "4e", 0.1615, 0.5043, 0.6117], ["C", "4e", 0.2122, 0.7049, 0.5952], ["H", "4e", 0.1057, 0.1682, 0.114], ["H", "4e", 0.0972, 0.1387, 0.5825], ["H", "4e", 0.247, 0.0273, 0.6317], ["H", "4e", 0.2836, 0.5064, 0.6988], ["H", "4e", 0.4782, 0.1692, 0.7413], ["O", "4e", 0.2069, 0.1037, 0.6522], ["N", "4e", 0.1447, 0.6984, 0.0467], ["N", "4e", 0.2949, 0.6243, 0.1196], ["N", "4e", 0.3997, 0.7225, 0.6962], ["N", "4e", 0.4499, 0.6706, 0.2096]], "relaxed_in": "r²SCAN+rVV10", "starting_structure": "a measured one from the Crystallography Open Database"}, "values": {"filled_shells": {"C 2p": {"electrons_per_atom": 2.7, "centre_eV": -4.77, "lower_mark_eV": -9.8, "upper_mark_eV": -0.8}, "H 1s": {"electrons_per_atom": 0.5, "centre_eV": -6.43, "lower_mark_eV": -9.8, "upper_mark_eV": -3.1}, "O 2p": {"electrons_per_atom": 5.1, "centre_eV": -3.62, "lower_mark_eV": -7.3, "upper_mark_eV": -1.3}, "N 2p": {"electrons_per_atom": 3.2, "centre_eV": -4.6, "lower_mark_eV": -10.5, "upper_mark_eV": -1.6}}, "shares_within_0.3_eV_of_the_valence_band_top_percent": {"C 2p": 66, "N 2p": 33, "the rest": 1}, "shares_within_0.3_eV_of_the_conduction_band_bottom_percent": {"C 2p": 63, "N 2p": 34, "the rest": 3}, "shares_of_the_highest_filled_state_percent": {"C 2p": 74, "N 2p": 25, "the rest": 1}, "shares_of_the_lowest_empty_state_percent": {"C 2p": 64, "N 2p": 34, "the rest": 2}}, "ground_state": {"method": "r²SCAN+rVV10", "program": "our DFT code", "energy_above_hull_meV_per_atom": 240, "magnetic_order": "none"}, "notes_on_the_results": {"notes": ["What a shell has below the lowest energy that is counted, as in the 2s bands of N, O and F, is left out, so its count can be short. That limit may run through a band here, so the marks and centres of N 2p may depend on it.", "The remaining notes are on the crystal's structure and ground state.", "Its volume ends 5% smaller than in the measured structure from which it began. The calculation leaves out thermal and zero-point expansion."]}, "run_times": {"this_property": ["Our DFT code, r²SCAN+rVV10 single point with density of states (56 atoms, 63 k-points, 400-point k-mesh for the density of states): 89 s on 16 vCPUs (AMD EPYC)."]}}